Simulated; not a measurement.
{"material": "amorphous SiO₂/largely crystalline HfO₂ with an oxide layer of Po, at 10.9×10¹⁴ cations/cm²", "family": "thinner and thicker dipole layers between amorphous silica and largely crystalline hafnia", "design": {"dopant": "Po", "codopant": null, "share": 50, "cations": 12}, "added_cations_1e14_per_cm2": {"Po": 10.88}, "method": "Learned potentials made this structure. NEP89 quenched the two films, and PET-MAD relaxed them, and then, with every mass set to 25 u, melted the middle of the stack at 5000 K, held it at 3200 K for 4.5 ps, cooled it to 1400 K in 9 ps and then to 100 K, and relaxed it. r²SCAN at 500 eV (PAW, Γ point, dipole correction) then relaxed it for up to 12 steps, towards 0.12 eV/Å. Atoms tagged 0 stayed where the potentials put them, and those tagged 2 moved as one body. The undoped stacks' and crystalline oxides' values were calculated beforehand in the DFT code, with the same PAW files. A threshold shift is the vacuum step of a blank, which is the same stack with a layer of HfO₂, less this stack's. The blank's layer has as many cations as this one. What HSE06 adds to the blank is taken from a blank with eight. No cell was tested for whether bonds still join the silica to the hafnia.", "check_against_measurements": "At this dose the method failed its check. With La, Al and Y, mean shifts from the blank were 0.37 V off, where predicting no shift gives 0.29, though the three came out in the measured order. From the stack with no layer, which wasn't the check's zero, they were 0.20 V off. The measured values were interpolated or scaled from other doses, and the other elements and quantities are unchecked at this one. No measured shift was compared for Po.", "limits": "There is no silicon channel, gate metal or fixed charge, and the layer was put at the interface by hand. The potentials have no explicit long-range electrostatics. PET-MAD's energies favour large dipoles more than r²SCAN's do, so it probably exaggerates differences between layers. The slab's free faces can set its gap. The melt's height is fixed by an assumed volume for each oxide, which the added thickness mostly repeats.", "note": "This is one small glass. Its step scatters from glass to glass by 0.6 to 1.2 V, depending on the layer, so only the mean of many is a prediction. A state's shares are as the DFT code divides it among the atoms, and another division would give other shares.", "zero_of_the_shifts": "The blank only adds HfO₂ to HfO₂, which should shift nothing, yet its vacuum step lies 0.41 ± 0.05 V from that of the stack with no layer, for an unknown cause. So the zero of these shifts is unsure by about that much, and those from the blank were mostly more negative than the measured ones.", "threshold_shift_of_all_cells_V": {"mean": -0.994, "standard_error": 0.062, "cells": 125, "mean_from_the_stack_with_no_layer": -0.578}, "r2SCAN": {"vacuum_step_hafnia_less_silica_eV": 0.188, "slab_gap_eV": 2.872, "highest_filled_state_shares": {"Si": 0.0, "O": 0.88, "Hf": 0.03, "Po": 0.09}, "lowest_empty_state_shares": {"Si": 0.02, "O": 0.5, "Hf": 0.01, "Po": 0.47}, "threshold_shift_V": -0.928, "largest_force_left_eV_per_angstrom": 0.776, "dopants": {"Po": {"effective_coordination_number": 4.33, "oxygen_bond_angstrom": 2.136, "share_of_its_oxygens_on_Si": 0.37, "share_of_its_oxygens_on_Hf": 0.59}}, "Si_O_Si_bridges": 37, "oxygens_on_one_Si": 22, "O_O_bonds": 0}, "structure_from_the_learned_potentials": {"cell_angstrom": [10.5, 10.5, 32.0], "elements": "Si O O Si Si Si Si O O Si Si O Si O O O O O O Si O O Si O O O O Si O Si O Si O O O O O O Si O O O Si O Si O Si Si O Si O Si Si O O Si O O O O O O O Si O Si O O O O O O O O O O Hf O O O O O O Hf Hf O Hf Hf Hf Hf O Hf O O Hf Hf Hf O O O O O O Hf Hf O O O O O O O Hf O O Hf O O O O O Hf O Hf O O O O O O O Hf O Hf O Hf Hf O O O Hf O Hf Hf O Po O O O O Po O O O Po O O O Po O O O O O O O Po O O O Po Po O Po Po O O Po Po Po", "tags": "111001111100101010001101100110101000101010111000011100101001101101110101111211211211111112111211211121221121112122111221211122121221121121112211111111111111111111111111111111111111", "positions_angstrom": [[0.234, 6.495, 16.608], [4.153, 4.317, 10.592], [3.457, 5.862, 12.675], [3.596, 3.694, 6.497], [5.059, 10.08, 8.317], [7.298, 8.831, 17.14], [0.032, 2.908, 12.005], [0.368, 1.841, 10.864], [3.82, 10.34, 12.16], [9.62, 9.2, 13.268], [6.963, 6.134, 8.084], [6.933, 4.547, 8.375], [0.342, 0.237, 10.779], [4.485, 0.013, 5.106], [6.532, 1.94, 17.318], [4.47, 0.942, 7.621], [10.281, 10.038, 12.07], [0.477, 1.61, 7.764], [4.698, 9.013, 7.169], [1.615, 8.083, 6.956], [1.184, 2.803, 13.1], [10.277, 5.87, 9.211], [4.222, 6.594, 6.45], [7.739, 3.559, 10.709], [7.464, 6.409, 14.706], [10.227, 4.294, 7.106], [6.672, 10.283, 8.483], [3.576, 5.754, 11.053], [3.383, 1.839, 10.169], [5.058, 1.201, 6.104], [6.629, 1.619, 12.224], [3.952, 9.093, 5.705], [9.908, 10.382, 9.533], [4.401, 7.62, 5.169], [2.312, 8.982, 5.747], [0.42, 6.954, 6.883], [8.185, 9.866, 13.632], [8.428, 6.353, 7.382], [4.236, 3.088, 9.526], [5.656, 6.439, 7.192], [10.409, 6.695, 15.019], [4.059, 3.789, 8.044], [3.354, 0.279, 10.64], [1.848, 10.221, 10.492], [7.141, 3.218, 9.256], [4.502, 2.638, 5.653], [7.608, 0.792, 7.584], [0.862, 3.185, 7.581], [8.03, 2.126, 8.456], [6.148, 7.357, 10.822], [9.419, 7.679, 12.718], [0.867, 4.98, 9.994], [9.959, 5.845, 7.622], [2.048, 3.235, 6.481], [6.517, 8.89, 11.152], [10.395, 0.1, 8.018], [6.899, 7.007, 9.432], [1.39, 3.783, 9.008], [3.802, 5.15, 5.848], [4.282, 9.86, 9.681], [0.185, 9.329, 14.461], [8.996, 0.065, 7.155], [3.26, 5.274, 21.849], [4.463, 1.892, 15.157], [0.916, 9.347, 7.757], [7.559, 2.944, 12.219], [5.727, 2.5, 9.514], [2.101, 5.94, 10.404], [6.688, 1.162, 6.268], [0.146, 4.396, 11.328], [2.917, 7.122, 7.365], [6.656, 6.304, 11.968], [6.6, 1.945, 22.2], [4.118, 1.684, 19.806], [10.317, 9.179, 19.585], [6.841, 0.314, 26.894], [4.12, 9.665, 16.392], [8.668, 9.204, 16.446], [8.771, 6.091, 25.253], [1.194, 3.716, 22.195], [5.073, 7.972, 13.437], [10.035, 4.05, 24.512], [4.929, 7.189, 21.238], [9.887, 7.859, 21.174], [0.667, 4.718, 20.484], [1.059, 8.651, 22.126], [1.857, 8.842, 18.771], [6.654, 6.495, 22.013], [0.243, 2.404, 23.456], [5.368, 5.891, 25.763], [9.272, 7.545, 23.122], [5.612, 2.388, 23.93], [3.94, 3.631, 17.702], [3.681, 9.482, 25.721], [7.178, 10.444, 22.141], [10.449, 5.956, 23.913], [7.707, 7.669, 24.547], [5.701, 10.128, 20.78], [6.435, 3.173, 19.624], [1.919, 10.104, 17.166], [6.753, 4.892, 26.737], [3.479, 7.95, 17.648], [0.473, 7.592, 25.017], [5.601, 9.933, 25.703], [2.733, 7.286, 21.657], [6.882, 8.479, 22.843], [7.515, 2.757, 24.804], [6.362, 6.168, 23.988], [8.358, 5.183, 21.887], [3.295, 9.003, 20.423], [2.093, 2.554, 24.638], [10.051, 6.413, 19.665], [2.845, 0.626, 24.466], [6.166, 7.961, 25.873], [10.096, 4.026, 14.928], [3.275, 5.907, 17.864], [3.528, 7.7, 23.387], [6.486, 0.346, 24.086], [4.727, 4.178, 24.74], [10.111, 1.012, 18.007], [3.614, 6.622, 26.265], [2.936, 4.101, 23.595], [9.246, 2.249, 22.209], [10.474, 9.926, 16.313], [8.649, 9.348, 25.164], [9.993, 0.882, 24.608], [4.994, 0.438, 14.709], [9.006, 2.478, 26.843], [1.626, 5.652, 16.699], [1.942, 5.717, 24.231], [4.561, 1.368, 25.29], [7.872, 3.329, 21.226], [2.06, 4.025, 19.228], [8.283, 1.006, 25.724], [1.79, 0.33, 19.773], [10.344, 9.366, 23.89], [8.407, 4.133, 25.938], [7.774, 7.427, 20.465], [1.589, 0.962, 22.579], [0.661, 6.266, 21.886], [2.564, 7.749, 25.021], [1.56, 9.681, 24.769], [3.178, 0.55, 21.358], [6.174, 1.086, 19.04], [9.092, 2.617, 12.641], [9.127, 5.865, 13.666], [5.492, 3.161, 15.24], [9.815, 1.171, 15.436], [3.857, 1.295, 16.58], [9.514, 5.585, 17.228], [4.511, 4.049, 20.516], [9.16, 9.851, 21.992], [7.9, 1.031, 20.218], [3.991, 2.598, 22.558], [5.71, 5.758, 13.739], [0.504, 7.957, 17.272], [1.284, 2.854, 16.429], [7.318, 7.268, 17.676], [2.606, 2.028, 18.189], [5.949, 8.913, 16.258], [2.157, 6.821, 19.559], [3.229, 2.485, 14.332], [4.535, 7.005, 10.594], [4.944, 5.567, 19.093], [7.102, 4.105, 13.256], [6.014, 4.538, 21.794], [9.66, 2.744, 16.584], [7.103, 9.742, 18.483], [2.935, 8.838, 14.934], [4.635, 5.614, 16.315], [8.239, 5.925, 18.892], [1.782, 3.94, 14.673], [3.968, 10.416, 23.01], [6.312, 10.124, 12.874], [10.044, 0.705, 20.094], [4.598, 10.194, 18.361], [9.539, 3.69, 19.888], [5.874, 4.0, 17.084], [3.132, 8.391, 13.038], [5.27, 8.51, 19.542]]}, "structure_after_r2SCAN": {"cell_angstrom": [10.5, 10.5, 32.0], "elements": "Si O O Si Si Si Si O O Si Si O Si O O O O O O Si O O Si O O O O Si O Si O Si O O O O O O Si O O O Si O Si O Si Si O Si O Si Si O O Si O O O O O O O Si O Si O O O O O O O O O O Hf O O O O O O Hf Hf O Hf Hf Hf Hf O Hf O O Hf Hf Hf O O O O O O Hf Hf O O O O O O O Hf O O Hf O O O O O Hf O Hf O O O O O O O Hf O Hf O Hf Hf O O O Hf O Hf Hf O Po O O O O Po O O O Po O O O Po O O O O O O O Po O O O Po Po O Po Po O O Po Po Po", "tags": "111001111100101010001101100110101000101010111000011100101001101101110101111211211211111112111211211121221121112122111221211122121221121121112211111111111111111111111111111111111111", "positions_angstrom": [[0.699, 6.664, 16.86], [4.246, 4.359, 10.553], [3.735, 5.719, 12.77], [3.596, 3.694, 6.497], [5.059, 10.08, 8.317], [7.734, 9.038, 17.358], [0.032, 3.084, 12.215], [0.164, 1.838, 11.216], [3.883, 10.44, 12.202], [9.722, 9.181, 13.446], [6.963, 6.134, 8.084], [6.933, 4.547, 8.375], [0.275, 0.262, 10.899], [4.485, 0.013, 5.106], [7.091, 2.219, 17.501], [4.47, 0.942, 7.621], [10.172, 9.892, 12.071], [0.477, 1.61, 7.764], [4.698, 9.013, 7.169], [1.615, 8.083, 6.956], [1.191, 3.046, 13.321], [10.36, 5.894, 9.201], [4.222, 6.594, 6.45], [7.875, 3.563, 10.646], [7.72, 5.836, 14.856], [10.227, 4.294, 7.106], [6.672, 10.283, 8.483], [3.688, 5.752, 11.141], [3.399, 1.889, 10.19], [5.058, 1.201, 6.104], [7.244, 1.359, 12.006], [3.952, 9.093, 5.705], [9.954, 10.468, 9.557], [4.401, 7.62, 5.169], [2.312, 8.982, 5.747], [0.42, 6.954, 6.883], [8.276, 9.789, 13.889], [8.428, 6.353, 7.382], [4.274, 3.117, 9.528], [5.656, 6.439, 7.192], [10.967, 6.706, 15.225], [4.059, 3.789, 8.044], [3.361, 0.336, 10.677], [1.825, 10.345, 10.648], [7.165, 3.226, 9.246], [4.502, 2.638, 5.653], [7.608, 0.792, 7.584], [0.862, 3.185, 7.581], [8.03, 2.126, 8.456], [6.233, 7.365, 10.886], [9.529, 7.623, 13.082], [0.943, 5.006, 10.01], [9.959, 5.845, 7.622], [2.048, 3.235, 6.481], [6.607, 8.893, 11.238], [10.395, 0.1, 8.018], [6.904, 6.991, 9.453], [1.39, 3.783, 9.008], [3.802, 5.15, 5.848], [4.253, 9.901, 9.69], [0.422, 9.46, 14.499], [8.996, 0.065, 7.155], [3.793, 5.442, 22.097], [4.748, 2.11, 15.261], [0.916, 9.347, 7.757], [7.565, 2.955, 12.127], [5.76, 2.507, 9.561], [2.189, 5.927, 10.512], [6.688, 1.162, 6.268], [0.231, 4.451, 11.351], [2.917, 7.122, 7.365], [6.79, 6.354, 12.056], [7.146, 2.108, 22.509], [4.622, 1.946, 20.038], [10.888, 9.305, 19.902], [7.346, 0.45, 27.156], [4.599, 9.964, 16.564], [9.166, 9.256, 16.7], [9.276, 6.227, 25.516], [1.675, 3.931, 22.581], [5.148, 8.134, 13.59], [10.54, 4.186, 24.774], [5.473, 7.37, 21.425], [10.412, 7.945, 21.415], [0.914, 4.683, 20.843], [1.53, 8.787, 22.416], [2.308, 9.136, 19.038], [7.175, 6.645, 22.248], [0.745, 2.548, 23.78], [5.874, 6.027, 26.025], [9.753, 7.652, 23.353], [6.122, 2.544, 24.224], [4.309, 3.868, 18.019], [4.187, 9.618, 25.984], [7.625, 10.558, 22.414], [10.963, 6.092, 24.178], [8.213, 7.805, 24.809], [6.179, 10.349, 21.002], [6.876, 3.357, 19.854], [2.294, 10.403, 17.434], [7.259, 5.028, 26.999], [3.941, 8.295, 17.752], [0.979, 7.728, 25.28], [6.106, 10.069, 25.965], [3.234, 7.429, 21.896], [7.365, 8.632, 23.096], [8.02, 2.893, 25.066], [6.881, 6.301, 24.206], [8.947, 5.291, 22.042], [3.778, 9.249, 20.698], [2.598, 2.69, 24.9], [10.548, 6.463, 19.911], [3.351, 0.762, 24.728], [6.672, 8.097, 26.136], [10.298, 4.102, 15.354], [3.781, 6.297, 18.0], [4.003, 7.869, 23.62], [6.992, 0.482, 24.348], [5.232, 4.314, 25.002], [10.489, 1.127, 18.348], [4.12, 6.758, 26.527], [3.434, 4.264, 23.834], [9.867, 2.413, 22.334], [10.945, 10.019, 16.399], [9.155, 9.484, 25.427], [10.499, 1.018, 24.871], [5.391, 0.728, 14.724], [9.511, 2.614, 27.105], [2.032, 5.754, 17.089], [2.447, 5.853, 24.493], [5.067, 1.504, 25.552], [8.301, 3.451, 21.427], [2.295, 3.76, 19.784], [8.789, 1.142, 25.986], [2.298, 0.62, 20.029], [10.858, 9.482, 24.167], [8.913, 4.269, 26.2], [8.301, 7.624, 20.698], [2.1, 1.14, 22.833], [1.194, 6.398, 22.091], [3.07, 7.886, 25.283], [2.065, 9.817, 25.032], [3.72, 0.852, 21.648], [6.643, 1.316, 19.197], [9.036, 3.188, 12.889], [9.557, 5.791, 14.014], [5.713, 3.426, 15.428], [10.084, 1.264, 15.742], [4.309, 1.534, 16.728], [9.854, 5.931, 17.425], [4.972, 4.258, 20.676], [9.63, 10.019, 22.225], [8.363, 1.207, 20.475], [4.499, 2.778, 22.734], [5.845, 5.605, 13.709], [1.031, 8.159, 17.423], [1.546, 2.883, 16.77], [7.61, 7.498, 17.956], [2.992, 2.113, 18.487], [6.429, 9.226, 16.406], [2.754, 7.132, 19.728], [3.413, 2.6, 14.506], [4.61, 7.046, 10.716], [5.396, 5.829, 19.217], [6.368, 3.776, 12.885], [6.509, 4.725, 21.945], [9.912, 2.698, 17.051], [7.554, 9.989, 18.668], [3.188, 9.419, 15.106], [4.988, 5.864, 16.416], [8.686, 6.161, 19.105], [1.926, 3.955, 15.0], [4.51, 10.622, 23.254], [6.508, 10.129, 12.955], [10.449, 0.877, 20.496], [5.041, 10.476, 18.54], [9.872, 3.698, 19.99], [6.145, 4.28, 17.246], [3.271, 8.689, 13.298], [5.687, 8.745, 19.798]]}, "run_times": ["melt and quench of 2 cells with the learned potential PET-MAD, 64 runs (180 atoms): 2,282 to 5,614 s each on 4 vCPUs (AMD EPYC, Intel Xeon).", "r²SCAN relaxation, 125 runs (180 atoms): 620 to 2,383 s each on 16 vCPUs (AMD EPYC, Intel Xeon).", "HSE06 single point, 4 runs (180 atoms): 995 to 1,113 s each on 16 vCPUs (AMD EPYC)."]}